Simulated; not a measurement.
{"formula": "Li2UNbO6", "space_group": "P2_1/c", "property": "relaxed structure and formation energy", "method": {"name": "r²SCAN+U (U = 1 eV on uranium)", "program": "dft", "known_error": "On oxides and halides of Ce and uranium in our tests, it missed measured formation enthalpies by 0.04 eV per atom on average."}, "notes": ["A learned potential took the relaxation's first steps, and DFT finished it. No distortion of lower symmetry was looked for, except any that an order of spins or orbitals brings, so the crystal may be unstable against one.", "The values with spin–orbit coupling rest on a further run, with no atom moved and the spins started along c. All the others leave it out.", "The hull is built from a list of measured and predicted phases of these elements, in the same method. Most of those were relaxed by a learned potential and then loosely by DFT, which in a few left the potential's cell as it was.", "The energies of the metals with a U, and of O₂, F₂ and Cl₂, each have a shift that is fitted to measured formation enthalpies.", "A label such as O1 counts that element's sites, in the structure's order.", "Through its 9 O, Li shares faces with 1 U and 1 Nb, edges with 6 Li, 3 U and 3 Nb, and corners with 6 Li. Through its 6 O, U shares faces with 2 Li, edges with 6 Li, and corners with 6 Nb. Through its 6 O, Nb shares faces with 2 Li, edges with 6 Li, and corners with 6 U.", "The formation energy is relative to bcc Li, uranium's fitted energy, bcc Nb and O₂'s fitted energy.", "Our list of phases has no other structure of this formula, so none was compared.", "The moments on uranium are the spins alone, without the orbital moment, which opposes the spin and is usually as large or larger. The real moments on uranium, and their order, may be quite different, or they may vanish.", "Uranium has no stable isotope, so this crystal is radioactive.", "Its gap is called direct or indirect in the zone of the magnetic cell, which is twice as large as the crystal's primitive cell and folds its bands.", "The formation energy isn't corrected for spin–orbit coupling.", "In our tests on UO₂, CeO₂ and CeF₃, the gap in r²SCAN+U was about 1 to 3 eV too narrow (against the measured gaps in Chen and Kaltsoyannis, J. Phys. Chem. C 126, 11426, 2022; Lukens et al., Chemical Science, 2023; and Itoh et al., Journal of Luminescence, 2009).", "With spin–orbit coupling a gap in r²SCAN+U is usually too narrow, so it needn't be nearer the real one than the gap without.", "r²SCAN+U can choose the wrong magnetic order, or give one to a crystal that really has none."], "caution": "Some of these results are doubtful; see the notes after them.", "values": {"formation_energy_eV_per_atom": -2.984, "energy_above_hull_meV_per_atom": 42, "band_gap_eV": 2.08, "gap_is_direct": true, "least_direct_gap_eV": 2.08, "density_g_per_cm3": 6.25, "volume_Å3_per_atom": 11.71, "magnetic_order": "antiferromagnetic", "kind_of_order_is_decided_in_this_method": true, "net_moment_μB_per_formula_unit": 0.0, "band_gap_with_spin_orbit_eV": 1.9, "dimensions_of_bonding": 3, "is_polar": false, "nearest_neighbours_Å": {"Li–O": 1.97, "Nb–O": 1.99, "U–O": 2.14}, "neighbours": {"Li": "9 O (3 at 1.97 to 1.99 and 6 at 2.80 to 2.99 Å) [3 more O at 3.35 to 3.43 Å]", "U": "6 O (2 at 2.14, 2 at 2.15 and 2 at 2.16 Å) [UO₆ octahedron]", "Nb": "6 O (4 at 1.99 and 2 at 2.00 Å) [NbO₆ octahedron]", "O1": "2 Li at 1.97 and 2.84 Å, 1 Nb at 1.99 Å and 1 U at 2.14 Å", "O2": "1 Nb at 1.99 Å, 1 Li at 1.99 Å and 1 U at 2.15 Å", "O3": "2 Li at 1.97 and 2.80 Å, 1 Nb at 2.00 Å and 1 U at 2.16 Å"}, "shortest_distances_of_other_pairs_Å": {"Li–Nb": 3.27, "Li–U": 3.31, "Li–Li": 3.86, "U–Nb": 3.87}, "lowest_mixture_of_other_formulas": [{"formula": "LiNbO3", "space_group": "R3c", "share_of_atoms": 0.5, "formation_energy_eV_per_atom": -2.885, "structure_is_from": "the Materials Project"}, {"formula": "LiUO3", "space_group": "R3c", "share_of_atoms": 0.5, "formation_energy_eV_per_atom": -3.167, "structure_is_from": "the Materials Project"}], "energy_above_that_mixture_meV_per_atom": 42}, "structure": {"cell": {"a": 5.311, "b": 5.639, "c": 9.45, "beta": 124.18}, "sites": [["Li", "4e", 0.2487, 0.0199, 0.7463], ["U", "2a", 0, 0, 0], ["Nb", "2d", 0.5, 0, 0.5], ["O", "4e", 0.1264, 0.6765, 0.937], ["O", "4e", 0.2679, 0.1972, 0.9345], ["O", "4e", 0.3892, 0.5373, 0.7613]], "relaxed_in": "r²SCAN+U (U = 1 eV on uranium)", "before_relaxation": {"source": "a calculated one from the Alexandria database", "space_group": "P2_1/c", "cell": {"a": 5.388, "b": 5.711, "c": 9.569, "beta": 124.24}, "sites": [["Li", "4e", 0.2511, 0.0284, 0.7475], ["U", "2a", 0, 0, 0], ["Nb", "2d", 0.5, 0, 0.5], ["O", "4e", 0.1292, 0.6806, 0.9384], ["O", "4e", 0.2655, 0.1979, 0.9374], ["O", "4e", 0.384, 0.531, 0.7593]]}}, "notes_on_the_results": {"notes": ["The lowest orders that were compared lie within 1 meV per magnetic atom of each other, so in this method the crystal would order only below about 10 K, if at all, unless other pairs of spins couple more strongly.", "Occupations of the f shells' natural orbitals, out of 1 for each spin, with U = 1 eV on uranium: U, majority 1.00, 0.22 × 2, 0.21, 0.08 × 2, 0.07 and minority 0.17 × 2, 0.16, 0.08 × 2, 0.07, 0.00. These 5f orbitals are found without spin–orbit coupling, which would mix them, so the real states are combinations of them.", "The electrons with a U may settle in several states, and this is the lowest that a search found in this cell.", "Its band edges weren't searched for again with spin–orbit coupling, so its gap with that may be too wide."]}, "run_times": {"relaxation_and_ground_state": ["The learned potential PET-OMat, first guess at the structure, which DFT may not use (20 atoms): 8 s on 4 vCPUs (Intel Xeon).", "r²SCAN+U single point, 9 runs: from 9 s (20 atoms, 36 k-points, light settings) to 44 s (20 atoms, 36 k-points, spin-polarised) on 4 vCPUs (Intel Xeon), summing to 4.3 min.", "r²SCAN+U single point, 10 runs (spin-polarised): from 9 s (20 atoms, 36 k-points, light settings) to 85 s (40 atoms, 96 k-points) on 16 vCPUs, summing to 4.5 min.", "r²SCAN+U search for the lowest filling of the orbitals, 2 runs (spin-polarised, light settings): 24 s (40 atoms, 9 k-points) and 2.0 min (20 atoms, 12 k-points) on 4 vCPUs (Intel Xeon).", "r²SCAN+U relaxation (20 atoms, 36 k-points, spin-polarised, 8 steps): 89 s on 16 vCPUs (Intel Xeon).", "r²SCAN+U single point with band energies, 3 runs (40 atoms, spin-polarised): from 45 s (96 k-points, bands at 72 k-points) to 58 s (96 k-points, bands at 5 k-points) on 16 vCPUs, summing to 2.5 min.", "r²SCAN+U+SOC single point with band energies (40 atoms, 18 k-points, bands at 12 k-points): 6.5 min on 16 vCPUs (Intel Xeon).", "Together these used 4.5 vCPU-hours."]}}